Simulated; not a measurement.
{"formula": "K2TcBr5Cl", "space_group": "I4mm", "property": "Bader charges", "method": {"name": "r²SCAN+rVV10, with Bader's analysis of the density", "program": "our DFT code", "known_error": "In our tests on over 100 crystals, our DFT code's and VASP's mean charges of an element differed by 0.01 e in the median, and by about 0.3 e at most, in perchlorates, where our DFT code's match a calculation with all the electrons."}, "notes": ["A Bader charge is not an oxidation state: in a salt it's usually smaller, and in an alloy it also counts how the atoms share the space.", "Our own script averages the atoms' charges, and gives any maximum of the density on a bond between two like atoms of a non-metal or metalloid to those atoms.", "The remaining notes are on the crystal's structure and ground state.", "Without a U, the gap in r²SCAN+rVV10 of a compound with moments on an open d shell can be several times too narrow.", "r²SCAN+rVV10 can choose the wrong magnetic order, or give one to a crystal that really has none."], "values": {"mean_charges_e": {"K": 0.88, "Tc": 1.47, "Br": -0.53, "Cl": -0.6}, "mean_basin_volumes_Å3": {"K": 22.6, "Tc": 13.4, "Br": 35.1, "Cl": 31.2}}, "structure": {"cell": {"a": 7.259, "c": 10.075}, "sites": [["K", "4b", 0, 0.5, 0], ["Tc", "2a", 0, 0, 0.2481], ["Br", "2a", 0, 0, 0.4963], ["Br", "8c", 0.245, 0.245, 0.2499], ["Cl", "2a", 0, 0, 0.0136]], "relaxed_in": "r²SCAN+rVV10", "starting_structure": "a calculated one from the Alexandria database"}, "ground_state": {"method": "r²SCAN+rVV10", "program": "our DFT code", "energy_above_hull_meV_per_atom": 8, "magnetic_order": "antiferromagnetic"}, "run_times": {"this_property": ["Our DFT code, r²SCAN+rVV10 single point with Bader charges (18 atoms, 72 k-points, spin-polarised): 38 s on 16 vCPUs (Intel Xeon)."]}}